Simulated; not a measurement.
{"formula": "Ca2MgRh2", "space_group": "P4/mbm", "property": "optical response and colour of a metal", "method": {"name": "r²SCAN", "program": "dft", "known_error": "In our tests on 21 metals, its reflectance near 633 nm missed the measured one by 4 percentage points in the median, but by 19 to 28 in copper, TiN and AuAl₂, and in an earlier test by 38 in VN."}, "notes": ["The spectrum is that of independent particles, without local fields or spin–orbit coupling. The free electrons' damping isn't calculated, but taken as 0.1 eV. The transitions between bands are smeared by 0.1 eV, and their lifetimes, which would smooth peaks and dips, are left out.", "A reflectance is a flat surface's at normal incidence, and the colour is that of its mirror reflection in daylight. They and ε are means over polarisations. The film is free-standing and has that mean ε, and the sunlight is AM1.5G. The sphere is far smaller than the wavelength, and a value for a range is a mean over photon energy. The dip is the lowest clear local minimum from 390 to 750 nm, and its place is only rough.", "The lowest plasmon is taken as the first energy at which ε₁ rises through zero with an ε₂ under 2, or under 5 if that zero is sharp. The strongest peak of energy loss can lie far higher."], "values": {"unscreened_plasma_energy_of_free_electrons_eV": 3.2, "polarisation_of_plasmon_and_onset": "none, as they are those of the mean ε", "lowest_plasmon_eV": 7.92, "interband_onset_eV": null, "reflectance_percent": {"450 nm": 52, "550 nm": 52, "633 nm": 52, "650 nm": 51}, "permittivity_at_633_nm": {"ε1": 0.65, "ε2": 19}, "dip_in_reflectance": {"wavelength_nm": 490, "reflectance_percent": 49}, "interband_ε2": {"0.5 eV": 17, "0.75 eV": 12, "1 eV": 22, "1.25 eV": 29, "1.5 eV": 26, "2 eV": 19, "3 eV": 13, "5 eV": 3.9}, "colour_CIELAB": {"L*": 77, "a*": 2, "b*": 0, "C*": 2}, "sunlight_absorbed_by_an_opaque_piece_percent": 47, "daylight_through_a_10_nm_film_percent": 28, "width_of_hyperbolic_range_eV": 0.0, "absorption_of_a_small_sphere_in_water_um2_per_um3": {"400 to 700 nm": 16, "700 to 1350 nm": 5.1}, "mean_interband_ε2_from_800_to_2500_nm": 21}, "structure": {"cell": {"a": 6.99, "c": 4.339}, "sites": [["Ca", "4g", 0.1696, 0.6696, 0], ["Mg", "2b", 0, 0, 0.5], ["Rh", "4h", 0.3683, 0.8683, 0.5]], "relaxed_in": "r²SCAN", "starting_structure": "a calculated one from the Open Quantum Materials Database"}, "ground_state": {"method": "r²SCAN", "program": "dft", "energy_above_hull_meV_per_atom": 43, "magnetic_order": "none"}, "notes_on_the_results": {"notes": ["The free electrons' plasma energy is 3.20 eV (3.2 across c and 3.3 along c). The mean ε₁ first rises through zero at 0.70 eV, but with an ε₂ of 14 that is too damped to count as a plasmon. The lowest zero that is sharp, or has little loss, is the plasmon at 7.92 eV. By axis, the lowest plasmons are: 7.74 eV (a zero at 0.68 eV is too damped) across c and none under 8 eV (a zero at 0.75 eV is too damped) along c.", "Up to 8 eV, the mean ε₂ of the transitions between bands has a local peak of 29 at 1.3 eV. It is already over 1 at 0.3 eV, the lowest energy that is looked at, so no onset is given. A clear window, in which it stays under 1 just above the plasmon, is looked for only where the plasmon lies under 5 eV.", "At 633 nm, by axis, ε is −2.3 + 22i across c and 6.5 + 13i along c. Depending on the polarisation, it reflects 57% across c and 42% along c, a contrast of 15 points.", "The absorption of a small sphere of it in water has no strong, clear peak between 0.5 and 5 eV, but rises to 127 μm² per μm³ by 5 eV. The sphere's plasmon needs ε₁ near −3.5 and a small ε₂.", "From 1.46 eV to 2.82 eV, ε₁ is negative for one polarisation and positive for another, and that is the widest of several such stretches. But to count as hyperbolic it has to be larger in size than ε₂ in both, and no such range is 0.05 eV wide. Within that stretch it comes nearest at 2.20 eV, where ε is −5.3 + 17i across c and 5.9 + 14i along c.", "The remaining notes are on the crystal's structure and ground state.", "The crystal lies 43 meV per atom above another structure of this formula, one from OQMD in space group Immm."]}, "run_times": {"this_property": ["r²SCAN single point with independent-particle optics (10 atoms, 300 k-points, 150-point k-mesh for the optics, 166 bands, k·p interpolation between the k-points): 97 s on 4 vCPUs (Intel Xeon)."]}}